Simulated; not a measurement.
{"formula": "NiCmO3", "space_group": "Pnma", "property": "Bader charges", "method": {"name": "r²SCAN+U (U = 2.4 eV on Ni), with Bader's analysis of the density", "program": "our DFT code", "known_error": "In our tests on over 100 crystals, our DFT code's and VASP's mean charges of an element differed by 0.01 e in the median, and by about 0.3 e at most, in perchlorates, where our DFT code's match a calculation with all the electrons."}, "notes": ["A Bader charge is not an oxidation state: in a salt it's usually smaller, and in an alloy it also counts how the atoms share the space.", "Our own script averages the atoms' charges, and gives any maximum of the density on a bond between two like atoms of a non-metal or metalloid to those atoms.", "Electrons between the atoms, as in an electride, count as an atom's unless the density has a maximum there.", "The values leave out spin–orbit coupling.", "The remaining notes are on the crystal's structure and ground state.", "Nearly all the compounds of Cm from which the hull is built are copies of like elements' compounds, so a missing competing phase is likelier than usual.", "r²SCAN+U can choose the wrong magnetic order, or give one to a crystal that really has none."], "caution": "The crystal's structure or ground state is in some doubt; see the notes after the results.", "structure": {"cell": {"a": 5.507, "b": 7.599, "c": 5.343}, "sites": [["Ni", "4a", 0, 0, 0], ["Cm", "4c", 0.0574, 0.25, 0.4863], ["O", "4c", 0.4803, 0.25, 0.588], ["O", "8d", 0.2056, 0.5463, 0.7053]], "relaxed_in": "r²SCAN+U (U = 2.4 eV on Ni)", "starting_structure": "a guess, made by putting other elements into another crystal's structure, with its cell estimated from like compounds, by learned potentials and a fit to DFT's volumes"}, "values": {"mean_charges_e": {"Ni": 1.42, "Cm": 2.17, "O": -1.2}, "mean_basin_volumes_Å3": {"Ni": 7.4, "Cm": 15.7, "O": 10.9}}, "ground_state": {"method": "r²SCAN+U", "program": "our DFT code", "energy_above_hull_meV_per_atom": 15, "magnetic_order": "ferromagnetic"}, "notes_on_the_results": {"notes": ["The remaining notes are on the crystal's structure and ground state.", "The crystal comes out as a metal with its U, which suits insulators: a U favours moments, and an order of charges or orbitals that would open a gap can be missed.", "Spin–orbit coupling takes the ground state's density of states at the Fermi level from 0.25 to 0.43 per eV per atom."]}, "run_times": {"this_property": ["Our DFT code, r²SCAN+U single point with Bader charges (20 atoms, 392 k-points, spin-polarised): 71 s on 16 vCPUs (Intel Xeon)."]}}